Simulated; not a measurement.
{"step": "CH3Cl* → CH3* + Cl*", "face": "IrAl(110)", "about": "Part of a network of reactions for the thermal atomic layer deposition of IrAl on itself. The slab was cut from the crystal at rev-vdW-DF2's lattice (a = 3.006 Å), and is 6.5 Å thick, with its lowest 50% of atoms held and Al and Ir outermost. In rev-vdW-DF2 it had the lowest surface energy, by only 1 to 3%, of 8 endings of 5 low-index faces that aren't polar, each in its smallest cell, at chemical potentials midway between those of the film's equilibria with its two neighbouring solids. In rev-vdW-DF2's tests of this slab with Cl, CO and an adatom, a finer k-mesh than the energies' moved an energy of adsorption by up to 0.04 eV (2.2%), a wider cell (where the site was the same) by 0.02 eV (1.0%), and more held layers by 0.08 eV (4.1%), where the percentages are of those energies' mean size.", "method": "Plane-wave PAW DFT in our DFT code. rev-vdW-DF2 made the structures and vibrations, from starts that learned potentials proposed, and r²SCAN+rVV10, optB88-vdW and RPBE are single points on those structures. optB88-vdW is close kin to rev-vdW-DF2, so their agreement shows little, and RPBE has no dispersion, so it binds large fragments too weakly. A star marks what is adsorbed. Each fragment is alone in its cell on a clean face, where a film that grows is crowded and rough. Energies are electronic, with no zero-point energy unless they say so. The slab is Al32Ir32, with its lowest 32 atoms held, in a cell of 1.02 nm² by 25 Å, with a dipole correction. Its k-mesh is 2×2 shifted for structures and 3×3 for energies, which are extrapolated from a Gaussian smearing of 0.2 eV. Each energy had a search for lower electronic states. rev-vdW-DF2's also tested for a magnet, and the other methods have spin only where it found one. Wavenumbers are with the slab held still, so by the reduced mass the stretch of a bond to one of its atoms is too low, by up to about half where that atom is much the lighter. Reactants and products are each at their lowest found, and apart, from runs that aren't among those timed here. Free molecules and solids were relaxed in rev-vdW-DF2 too, in cells and meshes of their own, and each method has one cutoff for them and the slab. Atoms count as bonded within 1.22 times the sum of their covalent radii plus 0.1 Å, and hollows of different stacking aren't told apart.", "search": "The learned potential PET-MAD began 18 scans and 40 guesses with the bonds half made, and refined the lowest, which it also tried at 24 other places. Another learned potential climbed from 32 copies of the lowest tops. DFT tried 4 of the lowest paths, and a lower one may exist. Moves between sites and conformers are taken to be faster than the step. One calculator jumped between all these structures, which is the likely cause of any warning on its trajectory's energy.", "known_errors": ["Against 15 barriers of small molecules on Ru, Rh, Ir and NiAl, derived from measurements (three are those of functionals that match molecular beams, one of them RPBE), the mean absolute error was 0.41 eV (46% of the mean size) in rev-vdW-DF2, 0.50 (55%) in r²SCAN+rVV10, 0.35 (39%) in optB88-vdW and 0.16 (18%) in RPBE. On average rev-vdW-DF2 put the 7 from the gas 0.56 eV (77%) too low, the 5 splittings on the surface 0.29 eV (31%) too low and the 3 recombinations 0.28 eV (22%) too high. In rev-vdW-DF2, 29 differences between them of over 0.2 eV (0.87 on average) were 58% off, and 86% had the right sign. So rev-vdW-DF2 missed our pass mark (0.2 eV and 25%, with differences under 50% off and 85% right in sign). RPBE met it. Trends between faces are barely tested. No measured case had a halogen, a precursor or a large ligand, or was on Mo or a silicide.", "A random 162 steps were searched again on PET-MAD alone, about three times as hard and from another seed. In rev-vdW-DF2 its top was over 0.1 eV lower (about 14% of a typical barrier) in 24, and that much higher in 11. Only 10 of the lower ones were converged saddles that lead to the products, and those were at most 0.5 eV lower.", "As a test of the program alone, VASP made r²SCAN+rVV10 single points on the same structures for 1099 steps of smaller fragments without spin. Its barriers differed from our DFT code's by a mean 0.004 eV (0.6% of their mean size), and by at most 0.03."], "outcome": "The top is a saddle that was converged on DFT's forces, with a negative curvature along its mode. DFT relaxations from its two sides gave the structures before and after it. Those could stop at 0.05 eV/Å, so either may be a shelf and no true minimum.", "top_above_the_reactants_eV": {"rev-vdW-DF2": 0.94, "r²SCAN+rVV10": 0.88, "optB88-vdW": 0.87, "RPBE": 0.91, "range": "0.07 eV, 8% of their mean size (0.07 eV without RPBE)"}, "top_above_the_free_molecule_eV": {"rev-vdW-DF2": 0.51, "r²SCAN+rVV10": 0.31, "optB88-vdW": 0.44, "RPBE": 1.07, "range": "0.76 eV, 130% of their mean size (0.20 eV without RPBE)", "signs": "agree"}, "reaction_energy_eV": {"rev-vdW-DF2": -1.03, "r²SCAN+rVV10": -1.07, "optB88-vdW": -1.03, "RPBE": -0.88, "range": "0.19 eV, 19% of their mean size (0.04 eV without RPBE)", "signs": "agree"}, "rates": {"about": "By transition-state theory, at kT/h over the highest in free energy of the top and the two sides, with no tunnelling, diffusion or count of equivalent paths. Where two fragments meet, a constant is per site, and is to be multiplied by both coverages. The adsorbate's atoms vibrate harmonically on a rigid slab, with imaginary modes and those under 50 cm⁻¹ raised to that, which understates the entropy of what is loosely bound.", "°C": [200, 300, 400], "forward": {"rev-vdW-DF2_zero_point_change_to_the_top_eV": -0.13, "rev-vdW-DF2_prefactor_over_the_top_at_300_°C_per_s": "2.7e+13", "log10_rate_constant_per_s": {"rev-vdW-DF2": [4.7, 6.3, 7.5], "r²SCAN+rVV10": [5.3, 6.8, 7.9], "optB88-vdW": [5.4, 6.9, 8.0], "RPBE": [5.0, 6.6, 7.7], "range": [0.7, 0.6, 0.5], "range_without_RPBE": [0.7, 0.6, 0.5]}}, "backward": {"rev-vdW-DF2_zero_point_change_to_the_top_eV": -0.08, "rev-vdW-DF2_prefactor_over_the_top_at_300_°C_per_s": "1.9e+13", "log10_rate_constant_per_s": {"rev-vdW-DF2": [-6.9, -3.3, -0.8], "r²SCAN+rVV10": [-6.8, -3.2, -0.7], "optB88-vdW": [-6.2, -2.7, -0.3], "RPBE": [-5.0, -1.8, 0.5], "range": [1.9, 1.5, 1.3], "range_without_RPBE": [0.7, 0.6, 0.5]}}, "from_the_gas": {"about": "Of an ideal gas that is trapped at every collision, and then either leaves or takes this step, on 15 sites a nm².", "collisions_per_site_and_s_at_10_Pa": [11000.0, 10000.0, 9500.0], "log10_chance_per_collision": {"rev-vdW-DF2": [-6.5, -5.5, -4.7], "r²SCAN+rVV10": [-4.4, -3.8, -3.3], "optB88-vdW": [-5.8, -4.9, -4.2], "RPBE": [-12.5, -10.4, -8.9], "range": [8.1, 6.6, 5.6], "range_without_RPBE": [2.1, 1.7, 1.4]}}}, "in_rev-vdW-DF2": {"apart": {"CH3Cl*": "Cl to 1 Ir", "CH3*": "C to 1 Ir", "Cl*": "Cl to 2 Al and 1 Ir"}, "along_the_path": {"before": {"eV_against_the_top_on_the_structures_mesh": -0.9, "parting_C1–Cl5_Å": 1.81, "bonded": "Cl to 1 Ir"}, "top": {"eV_against_the_top_on_the_structures_mesh": 0.0, "parting_C1–Cl5_Å": 2.63, "bonded": "Cl to 1 Al and 1 Ir"}, "after": {"eV_against_the_top_on_the_structures_mesh": -2.06, "parting_C1–Cl5_Å": 4.08, "bonded": "C to 1 Ir; Cl to 2 Al and 1 Ir"}}, "at_the_top": {"bonds_to_the_slab_Å": {"Cl5–Al(s)": [2.43], "Cl5–Ir(s)": [2.51]}, "own_bonds_Å": {"C1–H2": 1.09, "C1–H3": 1.09, "C1–H4": 1.09}, "bader_charge_e": -0.46, "bader_charges_e": {"C1": -0.07, "H2": 0.06, "H3": 0.06, "H4": 0.06, "Cl5": -0.56}, "work_function_eV": {"clean": 5.22, "with_it": 4.83}, "d_band_centre_of_the_bonded_atoms_when_clean_eV": -1.69, "moment_of_the_cell_μB": 0.65, "largest_move_of_a_slab_atom_Å": 0.13, "wavenumbers_cm-1": "153i 45 62 78 84 124 199 399 420 741 1361 1364 3019 3194 3201", "structure_Å": "C1 0.00 0.00 3.55; H2 -1.01 -0.28 3.27; H3 0.16 0.61 4.43; H4 0.84 -0.52 3.10; Cl5 0.14 2.10 1.97; Al(s) 1.60 2.05 0.03; Ir(s) -1.12 2.16 -0.20"}}, "notes": ["In RPBE the reactant lies above the free molecule at this structure, so that method's rates here mean little.", "No barrier was sought between the gas and its adsorbed state."], "run_times": ["a search for a fragment's poses with the learned potential PET-MAD (69 atoms): 149 s on 16 vCPUs (Intel Xeon).", "a search for a step's saddles with the learned potential PET-MAD (69 atoms): 2,969 s on 16 vCPUs (Intel Xeon).", "rev-vdW-DF2 search for a saddle and its ends in our DFT code, with the learned potential PET-MAD choosing the steps, 3 runs (69 atoms): 440 to 718 s each on 16 vCPUs (AMD EPYC).", "rev-vdW-DF2 relaxation of a slab in our DFT code (64 atoms): 18 s on 16 vCPUs (AMD EPYC).", "rev-vdW-DF2 single point on a slab in our DFT code, with a search for lower electronic states, 4 runs (64 to 69 atoms): 13 to 475 s each on 16 vCPUs (AMD EPYC, Intel Xeon).", "r²SCAN+rVV10 single point on a slab in our DFT code, with a search for lower electronic states, 3 runs (64 to 69 atoms): 79 to 543 s each on 16 vCPUs (AMD EPYC).", "optB88-vdW single point on a slab in our DFT code, with a search for lower electronic states, 3 runs (64 to 69 atoms): 30 to 212 s each on 16 vCPUs (AMD EPYC, Intel Xeon).", "RPBE single point on a slab in our DFT code, with a search for lower electronic states, 3 runs (64 to 69 atoms): 19 to 110 s each on 16 vCPUs (AMD EPYC).", "searches for saddles and their ends with a learned potential, and not DFT (69 atoms): 34 s on one shared H100.", "rev-vdW-DF2 force constants of an adsorbate by finite differences in our DFT code, 2 runs (69 atoms): 411 to 476 s each on 16 vCPUs (AMD EPYC, Intel Xeon)."]}